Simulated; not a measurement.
{"formula": "C5H13ClN2O", "space_group": "P2_1", "property": "refractive index and optical absorption", "method": {"name": "r²SCAN+rVV10 by independent particles, moved to HSE06's gap, without excitons, local fields, phonons or spin–orbit coupling", "program": "dft", "known_error": "In our tests on three crystals of molecules or rare-gas atoms the refractive index was 6 to 9% too high, partly because their relaxed cells are denser than the measured ones."}, "notes": ["The onsets rest on HSE06's gap, which is too narrow in such crystals, and leave out excitons, which lower a real edge and so take back much of that error, or reverse it. In our two tests, that gap lay 0.3 and 0.4 eV above the measured edge of absorption.", "Coordinates of k are in the reciprocal axes of the conventional cell.", "The remaining notes are on the crystal's structure and ground state.", "In a crystal of molecules, the gap in r²SCAN+rVV10 was typically 35 to 45% narrower than by G₀W₀ in our tests."], "values": {"refractive_index_at_long_wavelengths": 1.61, "electronic_permittivity": 2.58, "refractive_index_at_589_nm": 1.62, "refractive_index_at_589_nm_by_polarisation": {"at 18° from c": 1.57, "along b": 1.64, "at 15° from a": 1.66}, "birefringence_at_long_wavelengths": 0.084, "birefringence_at_589_nm": 0.089, "abbe_number": 59, "onset_of_direct_absorption_at_1_per_μm_eV": 6.83, "onset_above_band_gap_eV": 0.07, "onset_of_direct_absorption_at_10_per_μm_eV": 7.16, "direct_absorption_at_589_nm_per_μm": 0, "efficiency_of_an_ideal_solar_cell_0.5_μm_thick_by_direct_absorption_percent": 0.0}, "structure": {"cell": {"a": 5.277, "b": 7.37, "c": 9.489, "beta": 92.59}, "sites": [["C", "2a", 0.0511, 0, 0.42], ["C", "2a", 0.1633, 0.8396, 0.3428], ["C", "2a", 0.1948, 0.8847, 0.186], ["C", "2a", 0.3933, 0.0293, 0.1623], ["C", "2a", 0.4085, 0.7745, 0.4176], ["H", "2a", -0.0095, 0.9556, 0.5229], ["H", "2a", 0.0108, 0.9265, 0.1401], ["H", "2a", 0.0237, 0.7295, 0.3416], ["H", "2a", 0.112, 0.5568, 0.6397], ["H", "2a", 0.1416, 0.6167, 0.1241], ["H", "2a", 0.1377, 0.2359, 0.1964], ["H", "2a", 0.1906, 0.1076, 0.4385], ["H", "2a", 0.2646, 0.7488, 0.0009], ["H", "2a", 0.3759, 0.7505, 0.5289], ["H", "2a", 0.4524, 0.6782, 0.1351], ["H", "2a", 0.4528, 0.3001, 0.176], ["H", "2a", 0.4426, 0.3768, 0.5876], ["H", "2a", 0.4805, 0.6486, 0.3734], ["O", "2a", 0.3896, 0.4862, 0.8682], ["N", "2a", 0.2706, 0.72, 0.1074], ["N", "2a", 0.3197, 0.2005, 0.1805], ["Cl", "2a", 0.1922, 0.9642, 0.8277]], "relaxed_in": "r²SCAN+rVV10", "starting_structure": "a measured one from the Crystallography Open Database"}, "ground_state": {"method": "r²SCAN+rVV10", "program": "dft", "energy_above_hull_meV_per_atom": 75, "magnetic_order": "none"}, "notes_on_the_results": {"notes": ["Every transition is moved up by 1.21 eV, which makes the least direct gap 6.79 eV, as in HSE06. The band gap in HSE06 is 6.75 eV, and without phonons nothing is absorbed between the two.", "The transition across r²SCAN+rVV10's least direct gap, at the zone-boundary point k = (0.5, 0, 0), is weak: its Kane energy 2|p|²/m is 0.02 eV, as a mean over polarisations. The first transition at that point whose mean Kane energy is 1 eV or more lies 0.46 eV higher.", "The polarisations' onsets lie close together: their spread, from where one reaches 1 per μm to where all do, is 0.05 eV.", "Up to 14 eV, the mean ε₂, smoothed by 0.1 eV, has peaks of 2.1 at 7.3 eV, 3.1 at 11.2 eV and 3.1 at 12.8 eV.", "The remaining notes are on the crystal's structure and ground state.", "Its volume ends 6% smaller than in the measured structure from which it began. The calculation leaves out thermal and zero-point expansion."]}, "run_times": {"this_property": ["HSE06 single point with band energies (44 atoms, 18 k-points, bands at 8 k-points): 27 s on 16 vCPUs (AMD EPYC).", "r²SCAN+rVV10 single point with independent-particle optics (44 atoms, 54 k-points, 158 bands, k·p interpolation between the k-points): 36 s on 16 vCPUs (AMD EPYC).", "r²SCAN+rVV10 single point with independent-particle optics (44 atoms, 54 k-points, 1 k-point for the optics, 72 empty bands): 22 s on 16 vCPUs (AMD EPYC).", "Together these used 23 vCPU-minutes."]}}